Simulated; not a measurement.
{"formula": "Ba2HoOsO6", "space_group": "Fm-3m", "property": "magnetic ground state among collinear orders", "method": {"name": "r²SCAN", "program": "our DFT code", "known_error": "On insulators without a U in our tests, it told rightly whether a magnet has a net moment or is an antiferromagnet in 124 of 135, missed measured ordered moments by 0.4 μB on average, and gave an order to 9 of 22 that really have none. Its competing phases and elements may have used any of our builds. Put on one zero, their energies agreed within 0.13 meV per atom in nine of ten, but about one magnetic run in fifty ended in another state."}, "notes": ["The moments are spins alone, and a site's is that within a sphere whose radius is about 0.4 of its atom's shortest bond. That holds only a third to three quarters of a 4d or 5d ion's spin.", "The values with spin–orbit coupling rest on a further run, with no atom moved and the spins started along c. All the others leave it out. That run, and the one without it on the same k-points, are VASP's in r²SCAN, since our DFT code can't add it with our PAW files that hold 4f electrons in the core. VASP's hold them there too.", "Ho is calculated as trivalent, with its 4f electrons held in the core, so their moment and levels are left out. Its PAW file is pslibrary's, regenerated with an added f projector that was set by agreement with VASP.", "The ground state's values with spin–orbit coupling are our DFT code's without it, plus the changes that VASP finds in r²SCAN, since our DFT code can't add it with our PAW files that hold 4f electrons in the core.", "The magnetic orders were compared without spin–orbit coupling, which is strong on Os, and can change which is lowest."], "caution": "Some of these results are doubtful; see the notes after them.", "values": {"magnetic_order_without_4f_moments": "antiferromagnetic", "kind_of_order_is_decided_in_this_method": true, "net_moment_without_4f_moments_μB_per_formula_unit": 0.0, "site_moments_without_4f_moments_μB": {"Os": [1.34, -1.34], "O": [0.1, -0.1]}, "with_spin_orbit": {"sizes_of_spin_moments_without_4f_moments_μB": {"Os": 1.3}}, "without_it_on_the_same_k_points": {"sizes_of_spin_moments_without_4f_moments_μB": {"Os": 1.34}}, "list_of_orders": [{"order": "the ground state's order (spins opposed in 2/3 of the Os–Os pairs at 5.91 Å)", "energy_meV_per_magnetic_atom": -71}, {"order": "spins opposed in half of the Os–Os pairs at 5.91 Å", "energy_meV_per_magnetic_atom": -56}, {"order": "parallel spins", "energy_meV_per_magnetic_atom": 0}, {"order": "no moments", "energy_meV_per_magnetic_atom": 750}]}, "structure": {"cell": {"a": 8.35}, "sites": [["Ba", "8c", 0.25, 0.25, 0.25], ["Ho", "4a", 0, 0, 0], ["Os", "4b", 0.5, 0.5, 0.5], ["O", "24e", 0.2646, 0, 0]], "relaxed_in": "r²SCAN", "starting_structure": "a calculated one from the Open Quantum Materials Database"}, "ground_state": {"method": "r²SCAN", "program": "our DFT code", "energy_above_hull_meV_per_atom": 0}, "notes_on_the_results": {"notes": ["By their coarse meshes of k-points, the list's energies can be several meV off.", "Spins are opposed in 2/3 of the Os–Os pairs at 5.90 Å and in none at 8.35 Å. The spins form alternating (100) layers, 4.2 Å apart.", "This is the lowest state found from four collinear starts. The list's distances and energies, per Os, are from rougher runs with fewer k-points, on the structure relaxed from parallel spins. With the two compared states relaxed and with the full k-points, this state lies 71 meV per Os below parallel spins. In the list, the state at +750 is a metal.", "Without a U, the gap in r²SCAN of a compound with moments on an open d shell can be several times too narrow."]}}